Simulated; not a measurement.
{"formula": "Sr6PdBi2", "space_group": "P-62m", "property": "orbital make-up of the electronic states", "method": {"name": "r²SCAN+rVV10, with Löwdin's projections of the states", "program": "our DFT code", "known_error": "In our tests on 61 crystals, our DFT code and VASP agreed within 0.05 eV on a centre and 1 point on a share nine times in ten, but another choice of orbitals often changes a share by 10 to 60% of itself, and typically moves a centre by 0.1 eV, or by 0.3 for an early metal's d and 0.7 for a metal's p."}, "notes": ["Our DFT code projects the states on free atoms' orbitals, made orthogonal by Löwdin's method, and our own script averages over energy, so counts and shares are approximate.", "A shell's centre is the mean energy of the middle 80% of its filled states, over all its element's atoms, and its marks are the means around their 10% and 90% points. Its count includes its share of the bonds, so a formally empty shell has one too.", "Energies are from the Fermi level, and states are counted down to −12 eV, or −17 for Bi 6s and Bi 6p. A shell may have gaps between its marks, so its centre is a mean and needn't be a level. Weight in a distant band can pull a mark far out, and the centre too.", "Densities of states are of both spins, and are converged to about 5%, except beside narrow peaks and in dips. Those at the Fermi level are averaged over about 0.1 eV, so beside a steep edge they take in its tail.", "The rest of the states lies in shells that aren't named, such as most elements' outer s, or in no orbital, as between the atoms. Most metals' empty p shells aren't projected on, so their neighbours' counts and shares take in part of that weight.", "The empty d shell of Sr is projected on for the shares, and not for the counts.", "The d shell of Sr is wide enough to take in part of the neighbours' states, so its weight at the Fermi level can be too high.", "These states are calculated without spin–orbit coupling, which would split Bi 6p."], "caution": "The crystal's structure or ground state is in some doubt; see the notes after the results.", "structure": {"cell": {"a": 8.901, "c": 4.808}, "sites": [["Sr", "3f", 0.4103, 0, 0], ["Sr", "3g", 0.7549, 0, 0.5], ["Pd", "1a", 0, 0, 0], ["Bi", "2d", "1/3", "2/3", 0.5]], "relaxed_in": "r²SCAN+rVV10", "starting_structure": "a calculated one from the Alexandria database"}, "values": {"filled_shells": {"Pd 4d": {"electrons_per_atom": 9.7, "centre_eV": -2.63, "lower_mark_eV": -2.9, "upper_mark_eV": -2.5}, "Bi 6s": {"electrons_per_atom": 1.9, "centre_eV": -10.85, "lower_mark_eV": -11.0, "upper_mark_eV": -9.7}, "Bi 6p": {"electrons_per_atom": 4.9, "centre_eV": -2.35, "lower_mark_eV": -3.3, "upper_mark_eV": -1.3}}, "states_at_the_fermi_level_per_eV_per_atom": 0.4, "mean_states_per_eV_per_atom_in_ranges_from_the_fermi_level": {"−1.5 to 0 eV": 0.34, "−0.3 to 0 eV": 0.42, "0 to 0.3 eV": 0.47, "0 to 1.5 eV": 0.95}, "shares_at_the_fermi_level_percent": {"Sr 4d": 62, "Bi 6p": 7, "Pd 4d": 2, "the rest": 30}, "states_at_the_fermi_level_per_eV_per_atom_of_its_element": {"Sr 4d": 0.37, "Pd 4d": 0.061, "Bi 6s": 0.007, "Bi 6p": 0.12}}, "ground_state": {"method": "r²SCAN+rVV10", "program": "our DFT code", "energy_above_hull_meV_per_atom": 78, "magnetic_order": "ferromagnetic", "kind_of_order_is_decided_in_this_method": false}, "notes_on_the_results": {"notes": ["Within 1.5 eV of the Fermi level the density of states, per eV and atom and averaged over about 0.1 eV, is highest (1.50) at +0.75 eV. Within 1.5 eV of the Fermi level it is lowest (0.065) at −1.10 eV.", "The remaining notes are on the crystal's structure and ground state.", "The magnetic order is undecided, since a rougher run with opposed spins, which are slight within the atomic spheres, ended near or below parallel spins and wasn't followed up. DFT often gives a metal weak moments that the real one lacks, so this one's may not be real."]}, "run_times": {"this_property": ["Our DFT code, r²SCAN+rVV10 single point with density of states, 4 runs (9 atoms, 1,134-point k-mesh for the density of states, spin-polarised): from 94 s (200 k-points) to 2.1 min (539 k-points) on 16 vCPUs, summing to 7.5 min.", "Of these, the runs added for the analysis of the shells (methods run: r²SCAN+rVV10) used 58 vCPU-minutes.", "Of these, the runs added for the analysis of the Fermi level (methods run: r²SCAN+rVV10) used 63 vCPU-minutes.", "A calculation may also rest on runs that weren't added for it."]}}